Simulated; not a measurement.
{"formula": "BaNdGaO4", "space_group": "P2_12_12_1", "property": "point defect", "of": {"defect": "Mg on Ga's site"}, "method": {"name": "HSE06 supercell at one k-point, with the atoms held where r²SCAN left them after a search in PBEsol, and corrected for its size", "program": "VASP 6.6.1, with our DFT code for the band gap and the permittivities, and pydefect 0.10.1 for the correction", "known_error": "Only two deep acceptors' levels were checked, which were 0.06 and 0.13 eV deeper than measured; it binds localised holes less deeply than our study in r²SCAN, by up to 2 eV in the widest gaps."}, "notes": ["Charges from +3 to −1 were calculated, in a supercell of 112 atoms whose images lie 12.2 Å apart. There, at one mean-value k-point, away from Γ, VASP relaxed 17 defect structures with PBEsol, and then, with r²SCAN, the best at each charge that the defect held. A relaxation stops, often at its first step in the second functional, once it is predicted to gain under 4 meV more in the first or 8 meV in the second, and that gain is counted. One that runs out of steps may have up to 50 meV left. The size correction (after Kumagai and Oba) uses a static permittivity of 17.2 to 19.2 by axis.", "Only the nearest neighbours are listed, so longer bonds may be left out.", "The remaining notes are on the crystal's structure and ground state.", "Nd is calculated as trivalent, with its 4f electrons held in the core, so their moment and levels are left out. Its PAW file is pslibrary's, regenerated with an added f projector that was set by agreement with VASP.", "The gap in r²SCAN is usually too narrow, but the 4f levels that are left out, above all Pr's and Tb's, can really lie inside a wide gap, and make the real one narrower still."], "caution": "Some of these results are doubtful; see the notes after them.", "structure": {"cell": {"a": 5.861, "b": 7.113, "c": 9.942}, "sites": [["Ba", "4a", 0.0058, 0.0797, 0.4211], ["Nd", "4a", 0.0136, 0.2476, 0.7996], ["Ga", "4a", 0.0134, 0.5347, 0.4172], ["O", "4a", 0.0009, 0.9017, 0.9227], ["O", "4a", 0.1648, 0.7504, 0.4707], ["O", "4a", 0.2436, 0.4469, 0.3036], ["O", "4a", 0.2445, 0.9859, 0.183]], "relaxed_in": "r²SCAN", "starting_structure": "a measured one from the Crystallography Open Database"}, "values": {"host_band_gap_eV": 5.47, "stable_charges": null, "transition_levels": [{"charges": "+2/0", "above_valence_band_eV": null, "below_conduction_band_eV": null}, {"charges": "0/-1", "above_valence_band_eV": 0.92, "below_conduction_band_eV": 4.55}]}, "ground_state": {"method": "r²SCAN", "program": "our DFT code", "energy_above_hull_meV_per_atom": 0, "magnetic_order_without_4f_moments": "none"}, "notes_on_the_results": {"notes": ["VASP then ran HSE06 on five of the defect's structures and on the perfect cell, with the atoms held. Those are the states that were stable in r²SCAN or might become so, and the hybrid hasn't tested any other charge. The valence-band top is the perfect cell's highest level, moved by r²SCAN's step from its k-point to the true top, and the gap of 5.5 eV is HSE06's by our DFT code. The 4f electrons of Nd are held in the core, so any band edge, level or trapping that they would bring is left out.", "The study in r²SCAN has these doubts. The closed shell at a charge of +1 came out unstable beside a stable open one, from whose structure it wasn't started. So a lower form or spin of it may have been missed, and its energy and levels aren't settled. By this method a hole also traps itself in the perfect crystal, by 0.59 eV, so no more than the rest of its depth binds it to the defect. The hybrid ran only on its structures, so a level beside a charge of +1 isn't settled here either.", "As the Fermi level rises through the gap, the defect's charge seems to go from +2 to 0, then −1. (+2/0) isn't settled, and came out 0.74 eV above the valence-band top and 4.73 eV below the conduction-band bottom. It takes more than one electron at once (negative U), and there the charge +1 lies 0.25 eV higher. (0/−1) lies 0.92 eV above the valence-band top and 4.55 eV below the conduction-band bottom.", "Counting from the valence-band top, the study from r²SCAN's energies, in the same gap, has (+2/0) unsettled at 0.55 eV; (0/−1) at 1.17 eV. That study's energy at a charge of 0 isn't plain r²SCAN's, whose self-interaction tends to spread a carrier. The trapped hole's energy is taken from its orbital, as calculated in the same structure without that carrier. Not all of that study's levels are settled.", "At a charge of −1, it has 4 O at 1.94 to 2.02 Å, where Ga had 4 O at 1.85 Å. At a charge of 0, with one unpaired electron and 88% of the atoms' spin on two O, it has 5 O at 1.91 to 2.33 Å, where Ga had 4 O at 1.85 Å, and lies 0.3 Å off the site. At a charge of +2, with one unpaired electron and 68% of the atoms' spin on one O, it has 6 O at 1.94 to 2.22 Å, where Ga had 4 O at 1.85 Å, and lies 0.9 Å off the site, and 2 O atoms have moved 1.0 to 1.2 Å off their sites, and two O have formed a bond of 1.53 Å.", "At a charge of +2, HSE06 leaves a force of 0.7 eV/Å, net of any in the perfect cell, on an atom, so that state might gain up to some tenths of an eV by relaxing. With self-interaction taken out, the study in r²SCAN traps a hole 1.17 eV from the valence-band top, at a charge of 0. Methods can differ by half an eV or more on such a carrier, even on one structure.", "HSE06 often makes so wide a gap too narrow, by a few tenths of an eV or, in the widest, by over 2 eV, so levels may lie further from one edge or both than is given, and one just inside the true gap may be missed."]}, "run_times": {"this_property": ["Our DFT code, r²SCAN single point (28 atoms, 24 k-points): 18 s on 4 vCPUs (AMD EPYC).", "Our DFT code, HSE06 single point with band energies (28 atoms, 18 k-points, bands at 2 k-points): 4.8 min on 16 vCPUs (Intel Xeon).", "Our DFT code, r²SCAN single point with band energies (28 atoms, 60 k-points, bands at 4 k-points): 39 s on 4 vCPUs (AMD EPYC).", "Our DFT code, r²SCAN DFPT Γ-point phonons, permittivity and Born charges with their ground state (28 atoms, 24 k-points, 96-point k-mesh for the field's response in a reduced basis): 17 min on 16 vCPUs (AMD EPYC).", "pydefect, finite-size charge corrections, 29 runs: 2 to 6 s each on 4 vCPUs, summing to 98 s.", "Its runs, timed or not, include those on the perfect crystal, and the semilocal search for the defect's structures."]}}